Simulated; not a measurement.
{"formula": "AuICl2", "space_group": "Pnma", "property": "electric field gradients and quadrupole couplings", "method": {"name": "r²SCAN+rVV10", "program": "dft", "known_error": "These runs use's own PAW data, which differ from the ground state's."}, "notes": ["The gradients are for atoms at rest. Vzz is the tensor's principal value of largest size. A coupling is the size of eQVzz/h, for the isotope's tabulated quadrupole moment Q (Stone, IAEA, INDC(NDS)-0833, 2021).", "Spin–orbit coupling is left out, which can move the gradients at and beside Au and I. In our tests it moved some heavy elements' by next to nothing, and Bi's in Bi₂Se₃ by over half."], "caution": "The crystal's structure or ground state is in some doubt; see the notes after the results.", "structure": {"cell": {"a": 7.378, "b": 8.618, "c": 7.504}, "sites": [["Au", "4a", 0, 0, 0], ["I", "4c", 0.1927, 0.25, 0.0929], ["Cl", "8d", 0.0551, 0.0468, 0.7037]], "relaxed_in": "r²SCAN+rVV10", "starting_structure": "a calculated one from the Alexandria database"}, "values": {"sites": {"Au": {"Vzz_1e21_V_per_m2": -18.3, "asymmetry": 0.38, "Vzz_axis": "towards a neighbouring Cl", "isotope": "197Au", "quadrupole_coupling_size_MHz": 242, "highest_NQR_line_MHz": 124}, "I": {"Vzz_1e21_V_per_m2": -99.3, "asymmetry": 0.37, "isotope": "127I", "quadrupole_coupling_size_MHz": 1652, "highest_NQR_line_MHz": 483}, "Cl": {"Vzz_1e21_V_per_m2": 27.6, "asymmetry": 0.25, "isotope": "35Cl", "quadrupole_coupling_size_MHz": 54.6, "highest_NQR_line_MHz": 27.6}}}, "ground_state": {"method": "r²SCAN+rVV10", "program": "dft", "energy_above_hull_meV_per_atom": 32, "magnetic_order": "none"}, "notes_on_the_results": {"notes": ["By Löwdin's projections in the DFT code, Au's d orbitals hold 9.38 electrons, and dxy + dx²−y² − (dxz + dyz)/2 − dz² is +0.32, with z along the axis of Vzz. These counts move charge from anions to cations, so they compare only between sites with like neighbours, and to about 0.03 electron. A positive imbalance makes Vzz more positive, but uneven p orbitals, which aren't counted, often outweigh it.", "The gradient at Au is less sure than the known error says. Those of linear gold(I) were 11 to 38% too small, and those of square-planar gold(III) up to 1.9 mm/s off, most of all where the measured one is near zero.", "The remaining notes are on the crystal's structure and ground state.", "The crystal lies 32 meV per atom above another structure of this formula, one from our own calculations in space group C2/m.", "In our tests on compounds of Rh, Ir, Pd, Pt or Au with oxygen or a halogen, so narrow a gap in r²SCAN+rVV10 was typically 45 to 65% narrower than HSE06's, which may itself be too wide."]}, "run_times": {"this_property": ["r²SCAN+rVV10 single point with electric field gradients (16 atoms, 96 k-points): 65 s on 4 vCPUs (Intel Xeon).", "r²SCAN+rVV10 single point (16 atoms, 96 k-points): 8 s on 16 vCPUs (AMD EPYC).", "Together these used 6.5 vCPU-minutes."]}}